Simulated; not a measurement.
{"formula": "HfAuSi", "space_group": "Cmcm", "property": "optical response and colour of a metal", "method": {"name": "r²SCAN", "program": "dft", "known_error": "In our tests on 21 metals, its reflectance near 633 nm missed the measured one by 4 percentage points in the median, but by 19 to 28 in copper, TiN and AuAl₂, and in an earlier test by 38 in VN."}, "notes": ["The spectrum is that of independent particles, without local fields or spin–orbit coupling. The free electrons' damping isn't calculated, but taken as 0.1 eV. The transitions between bands are smeared by 0.1 eV, and their lifetimes, which would smooth peaks and dips, are left out.", "A reflectance is a flat surface's at normal incidence, and the colour is that of its mirror reflection in daylight. They and ε are means over polarisations. The film is free-standing and has that mean ε, and the sunlight is AM1.5G. The sphere is far smaller than the wavelength, and a value for a range is a mean over photon energy.", "r²SCAN puts the filled d bands of Au too high, so any transitions from them begin too low, in a true metal by some tenths of an eV.", "The lowest plasmon is taken as the first energy at which ε₁ rises through zero with an ε₂ under 2, or under 5 if that zero is sharp. The strongest peak of energy loss can lie far higher. Over 8 eV ε₁ often grazes zero, so the plasmon can be many eV wide, and another zero could have counted. Its energy hasn't been tested against measurement."], "caution": "The crystal's structure or ground state is in some doubt; see the notes after the results.", "structure": {"cell": {"a": 3.613, "b": 15.045, "c": 3.775}, "sites": [["Hf", "4c", 0, 0.0949, 0.25], ["Au", "4c", 0, 0.2894, 0.25], ["Si", "4c", 0, 0.454, 0.25]], "relaxed_in": "r²SCAN", "starting_structure": "a calculated one from the Alexandria database"}, "values": {"unscreened_plasma_energy_of_free_electrons_eV": 4.67, "least_unscreened_plasma_energy_over_polarisations_eV": 2.84, "polarisation_of_plasmon_and_onset": "along c", "lowest_plasmon_eV": 14.51, "interband_onset_eV": null, "reflectance_percent": {"450 nm": 52, "550 nm": 53, "633 nm": 54, "650 nm": 54}, "permittivity_at_633_nm": {"ε1": 6.4, "ε2": 23}, "interband_ε2": {"0.5 eV": 48, "0.75 eV": 31, "1 eV": 22, "1.25 eV": 19, "1.5 eV": 19, "2 eV": 23, "3 eV": 20, "5 eV": 11}, "colour_CIELAB": {"L*": 78, "a*": 1, "b*": 1, "C*": 1}, "sunlight_absorbed_by_an_opaque_piece_percent": 44, "daylight_through_a_10_nm_film_percent": 21, "width_of_hyperbolic_range_eV": 0.0, "absorption_of_a_small_sphere_in_water_um2_per_um3": {"400 to 700 nm": 11, "700 to 1350 nm": 5.3}, "mean_interband_ε2_from_800_to_2500_nm": 26}, "ground_state": {"method": "r²SCAN", "program": "dft", "energy_above_hull_meV_per_atom": 72, "magnetic_order": "none"}, "notes_on_the_results": {"notes": ["The free electrons' plasma energy is 4.67 eV (5.1 along a, 2.8 along b and 5.6 along c). The plasmon is given for light polarised along c, where the crystal conducts best. That polarisation's ε₁ first rises through zero at 1.48 eV, but with an ε₂ of 23 that is too damped to count as a plasmon. The lowest zero that is sharp, or has little loss, is the plasmon at 14.51 eV.", "Up to 8 eV, the mean ε₂ of the transitions between bands has a local peak of 23 at 2.0 eV. For light polarised along c, the ε₂ of the transitions between bands is already over 1 at 0.3 eV, the lowest energy that is looked at, so no onset is given. A clear window, in which it stays under 1 just above the plasmon, is looked for only where the plasmon lies under 5 eV.", "At 633 nm, by axis, ε is 8.9 + 24i along a, 14 + 21i along b and −3.5 + 25i along c. Depending on the polarisation, it reflects 53% along a, 49% along b and 60% along c, a contrast of 10 points by the unrounded values.", "The absorption of a small sphere of it in water has no strong, clear peak between 0.5 and 5 eV, but rises to 49 μm² per μm³ by 5 eV. The sphere's plasmon needs ε₁ near −3.5 and a small ε₂.", "From 1.81 eV to 3.47 eV, ε₁ is negative for one polarisation and positive for another, and that is the widest of several such stretches. But to count as hyperbolic it has to be larger in size than ε₂ in both, and no such range is 0.05 eV wide. Within that stretch it comes nearest at 2.92 eV, where ε is 0.60 + 20i along a, 12 + 23i along b and −5.3 + 17i along c.", "The remaining notes are on the crystal's structure and ground state.", "Another structure of this formula, one built by analogy with a form of HfCuSi, in space group Pnma, lies 39 meV per atom below the crystal."]}, "run_times": {"this_property": ["r²SCAN single point with independent-particle optics (6 atoms, 576 k-points, 91 bands, k·p interpolation between the k-points): 94 s on 4 vCPUs (Intel Xeon)."]}}